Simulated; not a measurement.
{"series": "Ta in place of Al at the grain boundaries of Al3Sc (L12)", "what_changes": "the boundary", "about": "These values are gathered from the members' own records, and the series may have further members that aren't given here. A pair of members is compared in the methods that have both. The methods disagree on it if two put it in opposite orders, each by more than any stated margin, and it's otherwise too close to tell if one is within that margin. Signs are counted likewise. A percentage is null where the mean size is within the margin. Agreement between methods doesn't show that they're right.", "quantities": [{"quantity": "segregation energy, in eV: the guest's lowest form at the boundary less its lowest in the bulk, so negative where it's bound", "methods_and_checks": ["r²SCAN relaxations, from a learned potential's search, with the other methods as single points on those structures, scaled to their own lattices. They're at 0 K, with one guest in a small periodic cell. A guest is kept to its named sort of site, in the bulk too, though it may prefer another. In our tests on 6 cases in conducting compounds, twice the area moved the lowest segregation energy by 0.03 eV on average (3% of the mean size, and at most 0.05 eV), and the change in the work of separation by 0.02 eV on average (2% of the mean size, and at most 0.03 eV). Harder searches on other potentials found a form over 0.05 eV lower, in the bulk or at the boundary, in 1 of 20 random cases, and on the faces in 1 of 20. The wider cells were of NiAl, RuAl and TiN, the searches were in those, ZrN and TaN, and neither had a silicide or an antisite. Too few measurements could be compared to pass or fail our segregation energies in conducting compounds. Against the only one, a loosely measured free energy in NiAl, r²SCAN bound the guest too strongly, by 438% of the measured size."], "members": [{"member": "Σ11 (113)[1-10] symmetric tilt boundary", "r²SCAN": -0.35, "PBEsol": -0.3, "RPBE": -0.24}, {"member": "Σ5 (210)[001] symmetric tilt boundary", "r²SCAN": -0.75, "PBEsol": -0.68, "RPBE": -0.65}, {"member": "Σ5 (310)[001] symmetric tilt boundary", "r²SCAN": -1.51, "PBEsol": -1.43, "RPBE": -1.33}], "agreement": {"margin": 0.05, "all methods": {"on_each_member's_sign": {"agree": 3, "disagree": 0}, "on_each_pair's_order": {"agree": 3, "disagree": 0}}, "PBEsol against r²SCAN": {"on_each_member's_sign": {"agree": 3, "disagree": 0}, "on_each_pair's_order": {"agree": 3, "disagree": 0}, "mean_difference": 0.0667, "mean_absolute_difference_as_percent_of_the_mean_size": 7.7, "mean_absolute_difference_in_changes_between_members_as_percent_of_their_mean_size": 2.6}, "RPBE against r²SCAN": {"on_each_member's_sign": {"agree": 3, "disagree": 0}, "on_each_pair's_order": {"agree": 3, "disagree": 0}, "mean_difference": 0.13, "mean_absolute_difference_as_percent_of_the_mean_size": 14.9, "mean_absolute_difference_in_changes_between_members_as_percent_of_their_mean_size": 6.9}}}, {"quantity": "change in the ideal work of separation, in eV for each guest, when the boundary is parted into two free faces, with the guest in its lowest form on or just under either face", "methods_and_checks": ["r²SCAN relaxations, from a learned potential's search, with the other methods as single points on those structures, scaled to their own lattices. They're at 0 K, with one guest in a small periodic cell. A guest is kept to its named sort of site, in the bulk too, though it may prefer another. In our tests on 6 cases in conducting compounds, twice the area moved the lowest segregation energy by 0.03 eV on average (3% of the mean size, and at most 0.05 eV), and the change in the work of separation by 0.02 eV on average (2% of the mean size, and at most 0.03 eV). Harder searches on other potentials found a form over 0.05 eV lower, in the bulk or at the boundary, in 1 of 20 random cases, and on the faces in 1 of 20. The wider cells were of NiAl, RuAl and TiN, the searches were in those, ZrN and TaN, and neither had a silicide or an antisite. Too few measurements could be compared to pass or fail our changes to cohesion in conducting compounds. r²SCAN had the right sign for 0 of 2 guests that mechanical tests find to strengthen NiAl's boundaries, or for 2 of 2 with the guest left where the cut finds it. No other compound was checked."], "members": [{"member": "Σ11 (113)[1-10] symmetric tilt boundary", "r²SCAN": 0.25, "PBEsol": 0.25, "RPBE": 0.25}, {"member": "Σ5 (210)[001] symmetric tilt boundary", "r²SCAN": 0.29, "PBEsol": 0.3, "RPBE": 0.32}, {"member": "Σ5 (310)[001] symmetric tilt boundary", "r²SCAN": 0.94, "PBEsol": 0.92, "RPBE": 0.87}], "agreement": {"margin": 0.05, "all methods": {"on_each_member's_sign": {"agree": 3, "disagree": 0}, "on_each_pair's_order": {"agree": 2, "disagree": 0, "too_close_to_tell": 1}}, "PBEsol against r²SCAN": {"on_each_member's_sign": {"agree": 3, "disagree": 0}, "on_each_pair's_order": {"agree": 2, "disagree": 0, "too_close_to_tell": 1}, "mean_difference": -0.00333, "mean_absolute_difference_as_percent_of_the_mean_size": 2.0, "mean_absolute_difference_in_changes_between_members_as_percent_of_their_mean_size": 4.3}, "RPBE against r²SCAN": {"on_each_member's_sign": {"agree": 3, "disagree": 0}, "on_each_pair's_order": {"agree": 2, "disagree": 0, "too_close_to_tell": 1}, "mean_difference": -0.0133, "mean_absolute_difference_as_percent_of_the_mean_size": 6.8, "mean_absolute_difference_in_changes_between_members_as_percent_of_their_mean_size": 14.5}}}]}